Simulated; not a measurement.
{"formula": "NbCoSn", "space_group": "F-43m", "property": "Pockels effect", "method": {"name": "r²SCAN perturbation theory for χ⁽²⁾, the Raman tensors, the Born charges and the vibrations at Γ, in a clamped cell at 0 K and at low optical frequency", "program": "The DFT code, with our own scripts for combining those by Veithen, Gonze and Ghosez's formula", "known_error": "In our tests on three crystals whose gaps in r²SCAN are under 1.5 eV, CdSe's r was 0.9 times the measured one, GaAs's 1.4 times, and CuCl's had the wrong sign."}, "notes": ["r is in Voigt's notation, with x, y and z along a, b and c. Symmetry gives the entries that aren't listed, and all change sign in the inverted crystal.", "Each largest value is over all polarisations of the light and directions of the field. The field's sense, which isn't given, is the one that makes r positive, and its parts' signs follow that.", "A field E changes the refractive index n by −n³rE/2.", "A direction in square brackets is a lattice vector's.", "The values leave out spin–orbit coupling.", "The remaining notes are on the crystal's structure and ground state.", "In an intermetallic compound, boride, carbide or silicide of a transition metal, the gap in r²SCAN can be too wide as well as too narrow."], "caution": "The crystal's structure or ground state is in some doubt; see the notes after the results.", "values": {"largest_r_pm_per_V": 2.28, "largest_n3r_pm_per_V": 234, "largest_n3r_over_the_permittivity_along_the_field_pm_per_V": 6.85, "of_the_largest_r": {"light_polarised": "along [111]", "field": "along [111]", "electrons_part_pm_per_V": 1.13, "ions_part_pm_per_V": 1.15, "clamped_permittivity_along_the_field": 34.2, "vibrations_that_give_most": [{"frequency_cm-1": 254, "part_pm_per_V": 0.85, "kinetic_energy": "78% on Co and 12% on Nb"}, {"frequency_cm-1": 210, "part_pm_per_V": 0.3, "kinetic_energy": "54% on Nb and 46% on Sn"}]}, "r_pm_per_V": {"r41": -1.98}, "electrons_parts_pm_per_V": {"r41": -0.98}, "ions_parts_pm_per_V": {"r41": -0.99}, "refractive_index": 4.682}, "structure": {"cell": {"a": 5.93}, "sites": [["Nb", "4a", 0, 0, 0], ["Co", "4c", 0.25, 0.25, 0.25], ["Sn", "4b", 0.5, 0.5, 0.5]], "relaxed_in": "r²SCAN", "starting_structure": "a calculated one from the Materials Project"}, "ground_state": {"method": "r²SCAN", "program": "dft", "energy_above_hull_meV_per_atom": 0, "magnetic_order": "none"}, "notes_on_the_results": {"notes": ["The electrons' response keeps r²SCAN's own gap, which is about 1.2 eV on its k-mesh, though a mesh can miss the band edges. The cell is clamped, as above its acoustic resonances, so the part that a piezoelectric strain adds is left out.", "The product n³r is largest for about the same light and field as r.", "The ratio of n³r to the clamped permittivity along the field is largest for about the same light and field as r.", "The remaining notes are on the crystal's structure and ground state.", "Learned potentials relaxed some other structures of this formula and put them higher, and DFT didn't calculate them, so one may still be lower."]}, "run_times": {"this_property": ["r²SCAN DFPT Raman tensors and χ⁽²⁾ with their ground state (3 atoms, 6×6×6 k-mesh, 10×10×10 k-mesh for the density and further k-points of its own for the field's response): 34 s on 16 vCPUs (AMD EPYC).", "r²SCAN DFPT Γ-point phonons, permittivity and Born charges with their ground state (3 atoms, 7×7×7 k-mesh, further k-points of its own for the field's response): 35 s on 4 vCPUs (Intel Xeon Platinum 8259CL).", "Together these used 11 vCPU-minutes."]}}